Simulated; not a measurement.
{"material": "amorphous SiO₂/largely crystalline HfO₂ with an oxide layer of 75% Zr and 25% Pb", "family": "dipole layers between amorphous silica and largely crystalline hafnia", "design": {"dopant": "Zr", "codopant": "Pb", "share": 25}, "added_cations_1e14_per_cm2": {"Pb": 1.81, "Zr": 5.44}, "method": "Learned potentials made this structure. NEP89 quenched the two films, and PET-MAD relaxed them, and then, with every mass set to 25 u, melted the middle of the stack at 5000 K, held it at 3200 K for 4.5 ps, cooled it to 1400 K in 9 ps and then to 100 K, and relaxed it. r²SCAN at 500 eV (PAW, Γ point, dipole correction) then relaxed it for up to 12 steps, towards 0.12 eV/Å. Atoms tagged 0 stayed where the potentials put them, and those tagged 2 moved as one body. The undoped stacks' and crystalline oxides' values were calculated beforehand in the DFT code, with the same PAW files. A threshold shift is the vacuum step of a blank, which is the same stack with a layer of HfO₂, less this stack's.", "check_against_measurements": "This method missed its check: for six elements, differences between mean shifts were 0.32 V off, where 0.25 was allowed and predicting no change gives 0.44. That supports a large change's direction, and not its size. The other quantities are unchecked. No measured shift was compared for Pb. No measured shift was compared for Zr.", "limits": "There is no silicon channel, gate metal or fixed charge, and the layer was put at the interface by hand. The potentials have no explicit long-range electrostatics. PET-MAD's energies favour large dipoles more than r²SCAN's do, so it probably exaggerates differences between layers. The slab's free faces can set its gap. The melt's height is fixed by an assumed volume for each oxide, which the added thickness mostly repeats.", "note": "This is one small glass. Its step scatters from glass to glass by 0.6 to 1.2 V, depending on the layer, so only the mean of many is a prediction. A state's shares are as the DFT code divides it among the atoms, and another division would give other shares.", "zero_of_the_shifts": "The blank only adds HfO₂ to HfO₂, which should shift nothing, yet its vacuum step lies 0.26 ± 0.05 V from that of the stack with no layer, for an unknown cause. So the zero of these shifts is unsure by about that much, and those from the blank were mostly more negative than the measured ones. This layer's mean shift is negative from the blank and positive from the stack with no layer, so the calculation doesn't show which way it moves a threshold.", "threshold_shift_of_all_cells_V": {"mean": -0.246, "standard_error": 0.059, "cells": 128, "mean_from_the_stack_with_no_layer": 0.019}, "r2SCAN": {"vacuum_step_hafnia_less_silica_eV": -1.672, "slab_gap_eV": 3.626, "highest_filled_state_shares": {"Si": 0.01, "O": 0.75, "Hf": 0.02, "Zr": 0.03, "Pb": 0.19}, "lowest_empty_state_shares": {"Si": 0.01, "O": 0.37, "Hf": 0.04, "Zr": 0.14, "Pb": 0.44}, "threshold_shift_V": 0.067, "largest_force_left_eV_per_angstrom": 0.106, "dopants": {"Pb": {"effective_coordination_number": 3.67, "oxygen_bond_angstrom": 2.356, "share_of_its_oxygens_on_Si": 0.5, "share_of_its_oxygens_on_Hf": 0.5}, "Zr": {"effective_coordination_number": 5.69, "oxygen_bond_angstrom": 2.099, "share_of_its_oxygens_on_Si": 0.43, "share_of_its_oxygens_on_Hf": 0.57}}, "Si_O_Si_bridges": 41, "oxygens_on_one_Si": 16, "O_O_bonds": 0}, "structure_from_the_learned_potentials": {"cell_angstrom": [10.5, 10.5, 30.0], "elements": "Si Si O O Si O O Si O Si Si Si O O O O Si Si O O O O Si O O O O O Si O Si O O O O O Si O Si O Si O O O O O O O O O Si O Si Si Si Si O Si O O O O O Si Si O O O O O O Si O Hf O Hf O O O O O O O O O Hf O Hf Hf O O O O O O Hf Hf O Hf Hf O O O O O O Hf Hf O Hf Hf Hf O O Hf O Hf O O Hf O Hf O O Hf Hf O Hf O O O O O O Hf O O O O Hf O Hf O O O Zr O O O O Pb Zr Zr Pb O O O O O O O Zr O O Zr Zr", "tags": "0110000100011010001011010101101001010110101110000001011100011110110101012221211111212112122112121111211222211121222122222222121122211122112211111111111111111111111111", "positions_angstrom": [[4.136, 7.156, 6.689], [6.321, 3.56, 12.279], [8.899, 5.257, 11.083], [8.192, 3.64, 9.007], [0.783, 10.255, 6.341], [3.46, 0.611, 9.373], [5.888, 6.121, 8.907], [3.046, 0.248, 13.625], [10.328, 5.417, 8.286], [1.398, 2.364, 6.834], [1.23, 7.497, 6.26], [3.682, 9.014, 17.32], [6.044, 2.675, 13.613], [1.045, 3.868, 6.41], [2.708, 2.84, 10.481], [9.166, 0.664, 9.206], [3.33, 0.616, 7.765], [4.938, 7.411, 9.304], [1.682, 9.848, 13.813], [4.761, 0.127, 7.226], [6.415, 5.09, 12.721], [4.275, 6.633, 13.44], [5.347, 4.935, 7.885], [3.153, 0.782, 12.094], [4.253, 4.158, 8.794], [10.076, 1.699, 18.977], [7.31, 9.97, 7.442], [0.67, 6.452, 10.596], [6.616, 1.88, 14.891], [4.71, 5.647, 6.57], [8.71, 3.742, 10.535], [0.608, 2.029, 8.215], [0.932, 1.259, 5.705], [1.066, 0.773, 10.49], [3.703, 7.352, 8.248], [3.414, 5.254, 11.176], [5.804, 9.42, 7.51], [5.172, 3.305, 11.167], [9.302, 7.565, 13.906], [8.168, 1.87, 7.06], [10.451, 1.572, 9.624], [9.794, 10.191, 6.937], [7.694, 3.045, 11.578], [6.231, 8.205, 14.798], [3.101, 1.416, 14.742], [0.265, 6.257, 5.816], [1.03, 7.616, 7.889], [5.348, 8.243, 6.442], [2.071, 10.156, 7.359], [5.714, 8.797, 9.014], [7.937, 3.423, 7.434], [10.054, 2.836, 10.557], [8.584, 0.428, 7.684], [2.632, 1.227, 10.634], [3.901, 3.93, 10.387], [9.557, 6.735, 11.019], [6.418, 3.913, 7.257], [10.377, 4.962, 6.723], [2.784, 7.264, 5.832], [4.648, 7.466, 10.87], [8.129, 2.337, 15.291], [9.133, 7.662, 12.272], [8.296, 6.478, 14.536], [0.256, 6.779, 9.054], [5.541, 9.621, 14.902], [6.577, 0.3, 14.494], [2.973, 2.084, 7.136], [9.325, 7.478, 9.568], [0.846, 8.879, 5.49], [0.353, 7.18, 14.136], [8.918, 4.305, 6.479], [3.668, 6.694, 11.902], [3.508, 0.231, 24.446], [10.127, 7.229, 22.983], [5.994, 1.979, 22.683], [5.944, 7.145, 19.007], [5.991, 5.478, 22.69], [7.365, 7.291, 20.579], [2.905, 0.127, 17.388], [3.158, 3.679, 16.74], [9.91, 3.61, 20.759], [10.35, 0.275, 16.644], [0.742, 8.977, 22.69], [7.463, 8.462, 18.292], [0.74, 5.48, 22.696], [8.501, 5.517, 20.38], [10.362, 3.424, 17.161], [2.214, 1.98, 24.075], [3.69, 1.864, 16.61], [8.756, 3.728, 24.451], [8.717, 1.984, 22.487], [4.677, 7.228, 20.671], [9.661, 0.19, 20.976], [3.47, 1.986, 22.491], [1.986, 5.556, 18.531], [10.127, 3.729, 22.98], [3.353, 1.928, 20.326], [4.823, 1.954, 18.718], [0.668, 3.68, 19.063], [6.02, 3.714, 19.241], [5.992, 8.978, 22.687], [7.8, 0.176, 17.055], [7.388, 3.703, 20.677], [3.468, 8.977, 22.494], [3.505, 3.728, 24.449], [8.714, 5.478, 22.494], [2.213, 5.478, 24.079], [1.167, 0.213, 18.479], [2.112, 7.199, 20.569], [8.574, 9.001, 20.356], [2.213, 8.977, 24.078], [8.617, 1.89, 20.405], [8.756, 0.231, 24.441], [8.754, 7.229, 24.453], [7.462, 8.977, 24.075], [4.684, 3.635, 20.808], [10.13, 0.229, 22.974], [6.315, 3.728, 24.5], [3.465, 5.478, 22.493], [7.464, 1.98, 24.071], [3.504, 7.228, 24.448], [4.88, 0.229, 22.976], [6.317, 0.231, 24.501], [1.065, 3.727, 24.507], [3.217, 5.491, 20.339], [7.462, 5.477, 24.078], [2.927, 8.553, 15.943], [3.639, 5.577, 16.841], [1.067, 0.23, 24.501], [1.064, 7.231, 24.51], [6.314, 7.229, 24.503], [2.162, 3.757, 20.515], [4.722, 9.385, 18.824], [2.049, 0.185, 20.313], [4.876, 3.728, 22.975], [8.716, 8.975, 22.492], [2.071, 2.109, 18.6], [9.898, 7.315, 20.744], [0.742, 1.981, 22.687], [4.877, 7.227, 22.977], [5.372, 5.373, 15.865], [0.673, 7.192, 19.039], [2.296, 6.018, 15.466], [4.634, 5.256, 18.824], [5.073, 9.895, 16.485], [3.348, 9.044, 20.389], [10.059, 9.196, 18.845], [2.218, 8.694, 18.513], [4.503, 0.285, 20.927], [10.274, 7.36, 17.096], [10.241, 0.373, 14.133], [9.029, 1.948, 17.068], [2.346, 7.708, 14.246], [0.042, 5.437, 15.769], [5.665, 2.049, 16.21], [7.318, 0.169, 19.994], [4.262, 9.68, 13.873], [7.499, 2.338, 18.498], [9.139, 8.983, 14.759], [9.998, 5.456, 19.033], [2.388, 7.586, 12.221], [6.17, 6.247, 14.332], [7.111, 5.453, 18.81], [4.43, 7.442, 17.563], [9.041, 8.968, 16.961], [6.233, 0.331, 18.277]]}, "structure_after_r2SCAN": {"cell_angstrom": [10.5, 10.5, 30.0], "elements": "Si Si O O Si O O Si O Si Si Si O O O O Si Si O O O O Si O O O O O Si O Si O O O O O Si O Si O Si O O O O O O O O O Si O Si Si Si Si O Si O O O O O Si Si O O O O O O Si O Hf O Hf O O O O O O O O O Hf O Hf Hf O O O O O O Hf Hf O Hf Hf O O O O O O Hf Hf O Hf Hf Hf O O Hf O Hf O O Hf O Hf O O Hf Hf O Hf O O O O O O Hf O O O O Hf O Hf O O O Zr O O O O Pb Zr Zr Pb O O O O O O O Zr O O Zr Zr", "tags": "0110000100011010001011010101101001010110101110000001011100011110110101012221211111212112122112121111211222211121222122222222121122211122112211111111111111111111111111", "positions_angstrom": [[4.136, 7.156, 6.689], [6.297, 3.436, 12.201], [8.882, 5.199, 11.088], [8.192, 3.64, 9.007], [0.783, 10.255, 6.341], [3.46, 0.611, 9.373], [5.888, 6.121, 8.907], [3.024, 0.12, 13.603], [10.328, 5.417, 8.286], [1.398, 2.364, 6.834], [1.23, 7.497, 6.26], [3.834, 8.765, 17.148], [6.037, 2.614, 13.579], [1.045, 3.868, 6.41], [2.665, 2.788, 10.482], [9.166, 0.664, 9.206], [3.33, 0.616, 7.765], [4.938, 7.411, 9.304], [1.721, 9.647, 13.876], [4.761, 0.127, 7.226], [6.368, 4.99, 12.55], [4.214, 6.484, 13.381], [5.347, 4.935, 7.885], [3.073, 0.661, 12.074], [4.253, 4.158, 8.794], [10.175, 1.419, 18.794], [7.31, 9.97, 7.442], [0.629, 6.439, 10.6], [6.628, 1.725, 14.786], [4.71, 5.647, 6.57], [8.708, 3.692, 10.529], [0.608, 2.029, 8.215], [0.932, 1.259, 5.705], [1.04, 0.714, 10.464], [3.703, 7.352, 8.248], [3.413, 5.183, 11.123], [5.804, 9.42, 7.51], [5.136, 3.153, 11.113], [9.249, 7.375, 13.809], [8.168, 1.87, 7.06], [10.453, 1.559, 9.613], [9.794, 10.191, 6.937], [7.69, 2.939, 11.536], [6.344, 8.089, 14.365], [3.05, 1.335, 14.663], [0.265, 6.257, 5.816], [1.03, 7.616, 7.889], [5.348, 8.243, 6.442], [2.071, 10.156, 7.359], [5.714, 8.797, 9.014], [7.937, 3.423, 7.434], [10.07, 2.818, 10.556], [8.584, 0.428, 7.684], [2.598, 1.173, 10.626], [3.884, 3.848, 10.356], [9.501, 6.686, 10.97], [6.418, 3.913, 7.257], [10.377, 4.962, 6.723], [2.784, 7.264, 5.832], [4.669, 7.426, 10.871], [8.14, 2.176, 15.196], [9.015, 7.602, 12.208], [8.287, 6.263, 14.46], [0.256, 6.779, 9.054], [5.635, 9.462, 14.678], [6.635, 0.177, 14.288], [2.973, 2.084, 7.136], [9.293, 7.444, 9.529], [0.846, 8.879, 5.49], [0.296, 6.946, 13.948], [8.918, 4.305, 6.479], [3.672, 6.611, 11.84], [3.572, -0.084, 24.252], [10.192, 6.914, 22.788], [6.058, 1.664, 22.488], [6.102, 6.752, 18.87], [6.056, 5.163, 22.496], [7.464, 6.941, 20.425], [2.951, -0.216, 17.005], [3.362, 3.61, 16.636], [9.983, 3.304, 20.564], [10.43, 0.004, 16.464], [0.807, 8.662, 22.496], [7.56, 8.124, 18.131], [0.805, 5.164, 22.502], [8.633, 5.165, 20.188], [10.491, 3.105, 16.934], [2.279, 1.665, 23.88], [3.66, 1.751, 16.539], [8.821, 3.413, 24.257], [8.782, 1.669, 22.293], [4.77, 6.956, 20.504], [9.726, -0.128, 20.78], [3.535, 1.671, 22.296], [2.139, 5.394, 18.315], [10.192, 3.414, 22.785], [3.444, 1.614, 20.136], [4.881, 1.688, 18.55], [0.741, 3.346, 18.849], [6.097, 3.415, 19.065], [6.057, 8.663, 22.493], [7.892, -0.11, 16.855], [7.466, 3.373, 20.502], [3.533, 8.662, 22.3], [3.57, 3.413, 24.255], [8.779, 5.163, 22.3], [2.278, 5.162, 23.885], [1.277, -0.113, 18.204], [2.196, 6.924, 20.389], [8.645, 8.69, 20.166], [2.278, 8.662, 23.884], [8.684, 1.56, 20.213], [8.821, -0.084, 24.247], [8.819, 6.914, 24.258], [7.527, 8.662, 23.881], [4.764, 3.327, 20.63], [10.195, -0.086, 22.78], [6.38, 3.412, 24.306], [3.53, 5.163, 22.298], [7.529, 1.665, 23.877], [3.57, 6.913, 24.253], [4.945, -0.086, 22.782], [6.382, -0.084, 24.306], [1.13, 3.412, 24.312], [3.318, 5.225, 20.129], [7.527, 5.162, 23.883], [3.157, 7.965, 15.864], [3.602, 5.567, 16.628], [1.132, -0.085, 24.306], [1.129, 6.916, 24.316], [6.379, 6.914, 24.309], [2.259, 3.46, 20.23], [4.687, 9.325, 18.609], [2.143, -0.069, 20.059], [4.941, 3.413, 22.781], [8.781, 8.66, 22.298], [2.201, 1.799, 18.272], [9.978, 7.003, 20.535], [0.807, 1.666, 22.493], [4.942, 6.912, 22.782], [5.41, 5.361, 15.771], [0.762, 6.916, 18.843], [2.21, 5.664, 15.198], [4.779, 4.99, 18.684], [5.252, 9.53, 16.297], [3.422, 8.75, 20.185], [10.142, 8.913, 18.661], [2.261, 8.446, 18.332], [4.583, -0.012, 20.758], [10.347, 7.057, 16.904], [10.235, 0.139, 13.992], [9.11, 1.654, 16.894], [2.276, 7.452, 14.128], [-0.001, 5.089, 15.512], [5.675, 1.749, 16.119], [7.397, -0.142, 19.765], [4.273, 9.601, 13.804], [7.574, 2.033, 18.311], [9.144, 8.77, 14.676], [10.149, 5.127, 18.842], [2.385, 7.509, 12.134], [6.168, 6.115, 14.175], [7.278, 5.096, 18.616], [4.542, 7.236, 17.614], [9.106, 8.664, 16.821], [6.293, 0.093, 18.044]]}, "run_times": ["melt and quench of 2 cells with the learned potential PET-MAD, 64 runs (166 atoms): 2,293 to 5,320 s each on 4 vCPUs (AMD EPYC, Intel Xeon).", "r²SCAN relaxation, 128 runs (166 atoms): 128 to 1,080 s each on 16 vCPUs (AMD EPYC, Intel Xeon).", "HSE06 single point, 4 runs (166 atoms): 468 to 737 s each on 16 vCPUs (AMD EPYC, Intel Xeon)."]}